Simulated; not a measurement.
{"property": "capture of carriers at a defect's level", "host": "monoclinic HfO₂", "formula": "HfO2", "space_group": "P2_1/c", "defect": "Ba on a site of Hf next to Ti on a site of Hf", "symbol": "Ba_Hf–Ti_Hf", "level": "(-1/-2)", "series": ["Capture at the levels of Ba_Hf–Ti_Hf in monoclinic HfO₂", "Capture at the (-1/-2) level of Ba_Hf in monoclinic HfO₂, alone and with a neighbouring defect", "Capture at the (-1/-2) level of Ti_Hf in monoclinic HfO₂, alone and with a neighbouring defect"], "method": "Every value is calculated by DFT, and not measured, in our plane-wave PAW DFT code. Each is under its method's name: the screened hybrid HSE06; DD-r²SCAN, which is r²SCAN with a share of 1/ε∞ = 0.22 of unscreened exact exchange; the middle-range hybrid HISS; or plain r²SCAN, whose gap is too narrow. The cell has 144 sites, on r²SCAN's lattice, with one mean-value k-point and smooth cutoffs centred on 510 eV (HSE06 and HISS) and 540 eV (DD-r²SCAN and r²SCAN). Each charge's start came from a search of many sites, shapes and spins in r²SCAN and HSE06, on an earlier build. HSE06 relaxed those starts. To find two states that a downhill path joins, one charge's structure is then given the other charge and relaxed. Each method relaxed both states at those spins, and followed each along the line through the minima, with closed shells kept unpolarised. Lower electronic states were searched for at both minima's structures, and not at the other points. The points take a looser SCF tolerance than the default, which moved a test's energy by under 0.2 meV. Where the carrier leaves its orbital on the defect, the difference of the two curves is extended as a straight line. Levels have Kumagai and Oba's correction (Phys. Rev. B 89, 195205), and count from that method's own band edges. The ions beyond the cell are added, as a second vibration that a point charge displaces, to the relaxation energies, Huang–Rhys factors, light, barriers and cross-sections. Cross-sections follow Alkauskas, Yan and Van de Walle (Phys. Rev. B 90, 075202), on each method's anharmonic curves. All take HSE06's electron–phonon coupling with the bands within 26 meV of the edge, uncorrected for the cell's charge, and a point charge's Sommerfeld factor at HSE06's harmonic mean mass. That analysis is by our own code. There is no spin–orbit coupling, dispersion term, vibrational entropy or narrowing of the gap by vibrations.", "lab_check": {"result": "This kind missed most of the marks that were set before it was compared with measurements. Only its levels passed. The figures are HSE06's, mostly for Si, Ge and GaN, and no gate oxide or silicon nitride was checked.", "levels": "Passed in HSE06 and DD-r²SCAN, and missed in the other two. 55 of 57 were found, and missed by 0.13 eV on average (10% of the gap), and by up to 0.67. DD-r²SCAN's missed by 0.13, HISS's by 0.18 and r²SCAN's by 0.28. Differences within a host missed by 0.14 eV, which is 90% of their mean size, though those over 0.2 eV had the right sign in 93% of pairs. The only three in oxides (Ga₂O₃ and ZnO) were all about 0.4 eV too shallow (34 to 71% of their depth). HSE06's gaps of GaN and AlN are 8% too narrow, and the other hybrids' 5 to 16% too wide. Oxides' gaps may be further off.", "relaxation_energies": "Missed. 20 were too large by 0.17 eV on average (53% of the measured mean), as an offset and not a factor, and the other hybrids' were larger still. In GaN about 0.07 eV of that comes from how the measured ones are defined. Changes within a host were good to 28%, and those over 0.1 eV had the right sign in 96% of pairs. Ten phonon energies were 37% too low, largely as they leave out the ions beyond the cell.", "light": "Missed. All 16 energies were too low, by 0.45 eV on average (17%; DD-r²SCAN's missed by 12% and HISS's by 11%) and by up to 1.3 in ZnO, though changes over 0.2 eV within a host all had the right sign. Ten widths in GaN were within 11% on average, but their order was unreliable.", "cross_sections": "Missed badly. 30 of 44 got a value. The 16 that release under three times their relaxation energy were off by a median factor of 10, and by up to 10⁵. The other 14 were off by a median factor of about 6,000, and by up to 10¹⁰ or more, nearly all too low, as were all 7 at attractive centres.", "barriers": "Missed. The cross-sections' own had a value for only 11, which missed by 0.02 eV on average, or as much as their size. Of the 16 classical barriers on the curves, 8 were under 0.1 eV, and the rest were 0.12 to 2.3 eV. So a high barrier or a small cross-section here doesn't show that the real capture is slow."}, "known_error": "A random sample, of 69 levels of 25 defects, was repeated in HSE06 in a cell about twice as large, at one k-point. In gaps over 2 eV the levels moved by 0.3% of the gap on average, the relaxation energies by 1.5% of their mean and the barriers by 5% of theirs. In narrower gaps those were 1.3%, 7% and 27%, the last mostly in a few cases. Cross-sections typically moved under twofold, but at worst by over 10⁵ (in Ge). By the later, fuller set of those repeats, about one in nine distances between the minima, and one in seven Huang–Rhys factors, moved by 10% or more. Searching 26 crossings in all coordinates changed their barriers by about 20% of their mean, and lowered 5 by over 0.1 eV. In a small cell, VASP's HSE06 repeated 172 sums of the two relaxation energies to 0.3% of their mean in the wider gaps, and to 0.5% in the narrower. In one more it ended in another electronic state, and was 55% higher. A barrier that rests on an extended curve is rough. Searching 61 defects again, with three times the random moves, found a lower state at 7 of their 183 stable charges (4%).", "definitions": "Q is the mass-weighted distance along the straight line from the higher charge's minimum (x = 0) to the lower's (x = 1). A charge's relaxation energy is its energy at the other's structure above its own minimum. Its phonon energy is from the cell's curvature along Q about that minimum, and its Huang–Rhys factor counts the phonons in its relaxation. A barrier on the curves is the least classical energy at which the two states meet, with the carrier at its band's edge. Tunnelling or a crossing off the line can make a real activation energy far lower, and a repulsive centre's field adds to it. Marcus's is (released − λ)²/4λ, for the mean relaxation energy λ, where the two are within twofold. A capture is inverted if it releases more than the final charge's relaxation energy. Light's energies are vertical ones, between the level and that band's edge. They're given where they lie in the gap and both charges keep the carrier on the defect, and don't show that it glows. A width is at half height, for a Gaussian. It takes one vibration along the line for all those in the cell, and so is narrower than they would give wherever soft and stiff ones both take part. A cross-section is for direct capture by many phonons alone, into one final structure, and is the coefficient over √(3kT/m), with the density-of-states mass. It leaves out capture through excited or hydrogen-like states, other vibrations, Auger capture and light, so a real one can be far larger. The carrier is taken to be in its band, though many oxides trap holes by themselves. A host's atom between the sites, with an empty site beside it, has sometimes just swung aside by about 1 Å, with its bonds whole. A small v is a vacancy.", "notes_with_values_in_HSE06_unless_they_name_another_method": ["In this host HSE06 traps a hole with no defect, about 0.11 eV from its band's edge. So a defect binds one only by as much as its level is deeper than that.", "Some of these results are doubtful; see the notes after them."], "band_gap_eV": {"HSE06": 5.72, "DD-r²SCAN": 6.58, "HISS": 6.58, "r²SCAN": 4.59}, "level_above_valence_band_eV": {"HSE06": 1.58, "DD-r²SCAN": 2.05, "HISS": 2.03, "r²SCAN": 0.95}, "distance_between_the_minima_u½Å": {"HSE06": 3.28, "DD-r²SCAN": 3.36, "HISS": 3.4, "r²SCAN": 3.14}, "longest_move_of_an_atom_Å": {"HSE06": 0.28, "DD-r²SCAN": 0.29, "HISS": 0.29, "r²SCAN": 0.26}, "part_of_each_relaxation_energy_from_ions_beyond_the_cell_eV": 0.28, "states": [{"charge": -1, "net_spin_μB": 1, "structure_in_HSE06": "One Ba lies 0.49 Å from a 7-fold site of Hf, with 8 O at 2.35 to 3.15 Å. One Ti lies 0.33 Å from a 7-fold site of Hf, with 6 O at 1.84 to 2.18 Å. Those two atoms are 3.60 Å apart.", "relaxation_is_a_rough_one_from_an_extended_curve_in": "r²SCAN", "relaxation_energy_eV": {"HSE06": 1.25, "DD-r²SCAN": 1.34, "HISS": 1.44, "r²SCAN": 0.96}, "phonon_energy_meV": {"HSE06": 30, "DD-r²SCAN": 30, "HISS": 31, "r²SCAN": 28}, "Huang_Rhys_factor": {"HSE06": 35.0, "DD-r²SCAN": 38.0, "HISS": 41.0, "r²SCAN": 28.0}}, {"charge": -2, "net_spin_μB": 0, "structure_in_HSE06": "One Ba lies 0.37 Å from a 7-fold site of Hf, with 8 O at 2.35 to 3.27 Å. One Ti lies on a 7-fold site of Hf, with 6 O at 1.74 to 2.15 Å. Those two atoms are 3.62 Å apart.", "relaxation_energy_eV": {"HSE06": 1.56, "DD-r²SCAN": 1.6, "HISS": 1.69, "r²SCAN": 1.35}, "phonon_energy_meV": {"HSE06": 30, "DD-r²SCAN": 30, "HISS": 31, "r²SCAN": 29}, "Huang_Rhys_factor": {"HSE06": 45.0, "DD-r²SCAN": 47.0, "HISS": 49.0, "r²SCAN": 40.0}}], "electron_capture": {"reaction": "Ba_Hf–Ti_Hf(-1) + e⁻ → Ba_Hf–Ti_Hf(-2)", "centre": "repulsive", "energy_released_eV": {"HSE06": 4.14, "DD-r²SCAN": 4.53, "HISS": 4.54, "r²SCAN": 3.63}, "Marcus's_barrier_eV": {"HSE06": 1.33, "DD-r²SCAN": 1.59, "HISS": 1.41, "r²SCAN": 1.33}, "emitted_light_eV": {"HSE06": 2.58, "DD-r²SCAN": 2.93, "HISS": 2.85, "r²SCAN": 2.28}, "its_width_at_0_K_eV": {"HSE06": 0.62, "DD-r²SCAN": 0.62, "HISS": 0.64, "r²SCAN": 0.58}, "absorbed_light_that_frees_the_carrier_eV": {"HSE06": 5.39, "DD-r²SCAN": 5.88, "HISS": 5.98}, "direct_multiphonon_cross_section_at_300_K_cm²": {"HSE06": "under 1e-24", "DD-r²SCAN": "under 1e-24", "HISS": "under 1e-24", "r²SCAN": "under 1e-24"}, "in_HSE06": {"coupling_eV_per_u½Å": 0.0026, "coupling_taken_at": "Ba_Hf–Ti_Hf(-2)", "Sommerfeld_factor_at_300_K": 0.009}}, "hole_capture": {"reaction": "Ba_Hf–Ti_Hf(-2) + h⁺ → Ba_Hf–Ti_Hf(-1)", "centre": "attractive", "energy_released_eV": {"HSE06": 1.58, "DD-r²SCAN": 2.05, "HISS": 2.03, "r²SCAN": 0.95}, "barrier_rests_on_an_extended_curve_in": "HSE06, DD-r²SCAN, HISS and r²SCAN", "barrier_on_the_curves_eV": {"HSE06": 0.03, "HISS": 0.08, "r²SCAN": 0.0}, "Marcus's_barrier_eV": {"HSE06": 0.01, "DD-r²SCAN": 0.06, "HISS": 0.03, "r²SCAN": 0.01}, "emitted_light_eV": {"HSE06": 0.33, "DD-r²SCAN": 0.7, "HISS": 0.59}, "its_width_at_0_K_eV": {"DD-r²SCAN": 0.5}, "absorbed_light_that_frees_the_carrier_eV": {"HSE06": 3.14, "DD-r²SCAN": 3.65, "HISS": 3.72, "r²SCAN": 2.3}, "doubts_on_the_cross_section": "A value over 1.4e-14 cm² passes what s-wave scattering allows at 300 K, so it only shows that the capture is very fast.", "direct_multiphonon_cross_section_at_300_K_cm²": {"HSE06": 7.3e-14, "DD-r²SCAN": 7.5e-15, "HISS": 2.2e-14, "r²SCAN": 1.6e-13}, "its_range_among_the_hybrids_in_decades": 1.0, "in_HSE06": {"coupling_eV_per_u½Å": 0.011, "coupling_taken_at": "Ba_Hf–Ti_Hf(-1)", "Sommerfeld_factor_at_300_K": 30.0, "coefficient_at_300_K_cm³_per_s": 4.8e-07, "cross_section_cm²": {"150 K": 1.2e-13, "450 K": 5.5e-14}, "its_activation_energy_near_300_K_eV": -0.02}}, "agreement_between_methods": {"the_level_lies": {"in the gap's lower half": "HSE06, DD-r²SCAN, HISS and r²SCAN"}, "the_lower_barrier_on_the_curves_is": {"the hole's": "HSE06, DD-r²SCAN, HISS and r²SCAN"}, "the_electron's_capture_is": {"inverted": "HSE06, DD-r²SCAN, HISS and r²SCAN"}, "the_hole's_capture_is": {"inverted": "HSE06, DD-r²SCAN and HISS", "not inverted": "r²SCAN"}, "range_of_λ_among_the_hybrids_as_percent_of_its_mean": 11}, "atoms_in_HSE06": {"orbital_that_takes_the_carrier": "By Löwdin's projections at x = 0.5 and one k-point, which can make like atoms differ, it has 50% on O13 (mostly p) and 26% on O2 (mostly p), and 5% on the half of the atoms that is furthest from the defect.", "bonds_and_near_distances_that_change_most_Å_from_-1_to_-2": ["O2–O13 2.05 → 2.38", "Hf1–O2 2.978 → 3.199", "O1–Ba1 3.501 → 3.666", "O4–Ti1 1.978 → 2.111", "O3–Ba1 3.149 → 3.274", "O2–Ti1 1.846 → 1.737", "Hf2–O13 2.108 → 2.014"], "columns": "atom | place at x = 0, in Å from the defect's middle | move to x = 1, in Å | moments at x = 0 and 1, in μB | Bader charges likewise", "nearest_atoms": ["Ba1 | 1.24 1.27 -0.26 | 0.10 0.06 -0.01 | 0.02 0.00 | 1.57 1.56", "Ti1 | -1.24 -1.27 0.26 | 0.05 0.07 -0.06 | 0.00 0.00 | 2.42 2.40", "O1 | 0.41 -2.08 0.31 | 0.01 -0.08 0.06 | 0.01 0.00 | -1.29 -1.31", "O2 | -0.90 0.13 -0.89 | 0.27 -0.07 0.04 | 0.34 0.00 | -1.09 -1.21", "O3 | -0.47 -0.35 1.83 | 0.01 -0.02 0.04 | 0.01 0.00 | -1.34 -1.34", "O4 | -2.33 -2.59 1.25 | -0.03 -0.02 0.01 | 0.00 0.00 | -1.38 -1.40", "O5 | -1.96 -2.39 -1.30 | 0.01 0.00 0.00 | 0.00 0.00 | -1.39 -1.40", "O6 | -2.82 0.02 1.02 | 0.04 -0.01 -0.04 | 0.00 0.00 | -1.40 -1.41", "O7 | 0.46 3.41 0.34 | 0.00 0.02 0.01 | 0.00 0.00 | -1.34 -1.34", "O8 | 2.47 -0.14 1.23 | 0.01 -0.01 0.01 | 0.00 0.00 | -1.39 -1.39", "O9 | 0.76 2.21 -2.55 | -0.02 0.01 0.02 | 0.00 0.00 | -1.34 -1.35", "O10 | 2.86 -0.16 -1.65 | 0.02 -0.01 -0.01 | 0.00 0.00 | -1.39 -1.39", "O11 | 2.82 2.67 1.38 | 0.02 0.03 0.02 | 0.00 0.00 | -1.40 -1.40", "O12 | 3.25 2.72 -1.48 | 0.03 0.01 -0.01 | 0.00 0.00 | -1.40 -1.40", "O13 | -2.71 0.20 -1.85 | -0.04 0.02 -0.05 | 0.55 0.00 | -1.00 -1.36", "Hf1 | -3.46 1.56 -0.37 | 0.00 -0.05 -0.06 | 0.00 0.00 | 2.77 2.77", "Hf2 | -3.09 -1.50 -3.03 | -0.02 0.08 0.03 | 0.01 0.00 | 2.76 2.75", "O14 | -4.28 2.27 -2.24 | -0.06 0.05 0.00 | 0.02 0.00 | -1.35 -1.36"]}, "curves_in_HSE06": {"columns": "x | Q in u½Å | the cell's energy in eV above its own minimum, of Ba_Hf–Ti_Hf(-1) | of Ba_Hf–Ti_Hf(-2). Brackets mark a point that the curve leaves out, as one charge's electrons are changing their state there or before it, and a dash one that wasn't obtained.", "points": ["-1.34 | -4.40 | 2.580 | (7.065)", "-1.01 | -3.32 | 1.419 | 5.379", "-0.69 | -2.25 | 0.620 | 3.780", "-0.36 | -1.17 | 0.158 | 2.405", "0.00 | 0.00 | 0.000 | 1.276", "0.25 | 0.82 | 0.071 | 0.704", "0.50 | 1.64 | 0.270 | 0.307", "0.75 | 2.46 | 0.579 | 0.075", "1.00 | 3.28 | 0.963 | 0.000", "1.34 | 4.39 | (1.218) | 0.133", "1.72 | 5.65 | – | 0.590", "2.13 | 6.97 | – | 1.391", "2.55 | 8.37 | – | 2.592"]}, "host_crystal": {"primitive_cell_Å": ["5.1136 0.0000 -0.0068", "0.0000 5.1816 0.0000", "-0.8647 0.0000 5.2237"], "supercell_matrix": [[-1, 2, -1], [1, 2, 1], [2, -1, -1]], "nearest_image_Å": 12.4, "means_over_directions_in_r²SCAN": {"optical_permittivity": 4.55, "static_permittivity": 17.6, "mean_longitudinal_optical_phonon_meV": 83}, "masses_of_one_band_and_valley_in_HSE06": {"electron": {"density_of_states": 1.6, "harmonic_mean": 1.3}, "hole": {"density_of_states": 3.1, "harmonic_mean": 2.7}}}, "notes_on_the_results": {"notes_with_values_in_HSE06_unless_they_name_another_method": ["Ba_Hf–Ti_Hf(-1) is never the lowest charge (a negative U), by at least 0.14 eV: 0 and -2 are equal at 1.72 eV from the valence band's edge."]}, "run_times": ["HSE06 relaxation and search for lower electronic states in our DFT code, 3 runs (144 atoms): 33 to 38 s each on one H100.", "HSE06 in our DFT code: both charges' relaxations, the points of both curves, and the searches for lower electronic states (144 atoms): 234 s on one H100.", "HSE06 relaxation of the perfect supercell, and band edges in the primitive cell, in our DFT code (144 atoms): 19 s on one H200.", "HSE06 electron–phonon couplings with the band edges in our DFT code (144 atoms): 159 s on one H100.", "DD-r²SCAN in our DFT code: both charges' relaxations, the points of both curves, and the searches for lower electronic states (144 atoms): 322 s on one H100.", "DD-r²SCAN relaxation of the perfect supercell, and band edges in the primitive cell, in our DFT code (144 atoms): 17 s on one H200.", "HISS in our DFT code: both charges' relaxations, the points of both curves, and the searches for lower electronic states (144 atoms): 319 s on one H100.", "HISS relaxation of the perfect supercell, and band edges in the primitive cell, in our DFT code (144 atoms): 49 s on one H200.", "r²SCAN in our DFT code: both charges' relaxations, the points of both curves, and the searches for lower electronic states (144 atoms): 1,316 s on 32 vCPUs (AMD EPYC 9755).", "r²SCAN relaxation of the perfect supercell, and band edges in the primitive cell, in our DFT code (144 atoms): 20 s on 32 vCPUs (AMD EPYC)."]}